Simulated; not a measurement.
{"formula": "Ca2MgSi2O7", "space_group": "P-42_1m", "property": "orbital make-up of the electronic states", "method": {"name": "r²SCAN, with Löwdin's projections of the states", "program": "our DFT code", "known_error": "In our tests on 61 crystals, our DFT code and VASP agreed within 0.05 eV on a centre and 1 point on a share nine times in ten, but another choice of orbitals often changes a share by 10 to 60% of itself, and typically moves a centre by 0.1 eV, or by 0.3 for an early metal's d and 0.7 for a metal's p."}, "notes": ["Our DFT code projects the states on free atoms' orbitals, made orthogonal by Löwdin's method, and our own script averages over energy, so counts and shares are approximate.", "A shell's centre is the mean energy of the middle 80% of its filled states, over all its element's atoms, and its marks are the means around their 10% and 90% points. Its count includes its share of the bonds, so a formally empty shell has one too.", "What a shell has below the lowest energy that is counted, as in the 2s bands of N, O and F, is left out, so its count can be short.", "Energies are from the valence-band top, and states are counted down to −12 eV. A shell may have gaps between its marks, so its centre is a mean and needn't be a level. Weight in a distant band can pull a mark far out, and the centre too.", "The shares of the highest filled and the lowest empty state are means over any states that are degenerate with them. Those within 0.3 eV can differ, since a flatter band nearby can outweigh that state.", "The empty d shell of Ca is projected on for the shares, and not for the counts.", "The d shell of Ca is wide enough to take in part of the neighbours' states, so its weight in the filled states can be too high.", "The remaining notes are on the crystal's structure and ground state.", "The gap in r²SCAN is typically 20 to 30% too narrow, by our tests."], "caution": "Some of these results are doubtful; see the notes after them.", "values": {"filled_shells": {"Si 3p": {"electrons_per_atom": 0.9, "centre_eV": -3.53, "lower_mark_eV": -5.8, "upper_mark_eV": -1.7}, "O 2p": {"electrons_per_atom": 5.3, "centre_eV": -1.99, "lower_mark_eV": -4.7, "upper_mark_eV": -0.4}}, "shares_within_0.3_eV_of_the_valence_band_top_percent": {"O 2p": 96, "Ca 3d": 2, "the rest": 2}, "shares_within_0.3_eV_of_the_conduction_band_bottom_percent": {"Ca 3d": 13, "O 2p": 6, "Si 3p": 1, "the rest": 80}, "shares_of_the_highest_filled_state_percent": {"O 2p": 97, "Ca 3d": 1, "the rest": 1}, "shares_of_the_lowest_empty_state_percent": {"Ca 3d": 12, "O 2p": 3, "Si 3p": 1, "the rest": 84}}, "structure": {"cell": {"a": 7.821, "c": 4.984}, "sites": [["Ca", "4e", 0.1682, 0.6682, 0.4956], ["Mg", "2a", 0, 0, 0], ["Si", "4e", 0.3591, 0.8591, 0.0689], ["O", "2c", 0, 0.5, 0.8143], ["O", "4e", 0.3582, 0.8582, 0.7477], ["O", "8f", 0.0819, 0.1847, 0.7812]], "relaxed_in": "r²SCAN", "starting_structure": "a calculated one from the Materials Project"}, "ground_state": {"method": "r²SCAN", "program": "our DFT code", "energy_above_hull_meV_per_atom": 21, "magnetic_order": "none"}, "notes_on_the_results": {"notes": ["The rest of the states lies in shells that aren't named, such as most elements' outer s, or in no orbital, as between the atoms. At the conduction-band bottom it is so large that the named shells are a poor description. Most metals' empty p shells aren't projected on, so their neighbours' counts and shares take in part of that weight."]}, "run_times": {"this_property": ["Our DFT code, r²SCAN single point with density of states, 2 runs (24 atoms, 80 k-points, 539-point k-mesh for the density of states): 21 to 27 s each on 16 vCPUs (AMD EPYC).", "Of these, the runs added for the analysis of the shells used 7.2 vCPU-minutes.", "Of these, the runs added for the analysis of the band edges used 5.6 vCPU-minutes."]}}